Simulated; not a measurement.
{"formula": "VFePd14", "space_group": "P4/mmm", "property": "Bader charges", "method": {"name": "r²SCAN, with Bader's analysis of the density", "program": "our DFT code", "known_error": "In our tests on over 100 crystals, our DFT code's and VASP's mean charges of an element differed by 0.01 e in the median, and by about 0.3 e at most, in perchlorates, where our DFT code's match a calculation with all the electrons."}, "notes": ["Sites are numbered by element in the order of the structure's list, and are given only where an element's atoms differ by 0.05 e or more.", "A Bader charge is not an oxidation state: in a salt it's usually smaller, and in an alloy it also counts how the atoms share the space.", "Our own script averages the atoms' charges, and gives any maximum of the density on a bond between two like atoms of a non-metal or metalloid to those atoms.", "Electrons between the atoms, as in an electride, count as an atom's unless the density has a maximum there.", "The remaining notes are on the crystal's structure and ground state.", "r²SCAN puts the magnetic metals Cr, Fe and Co too low in energy beside many of their compounds, so one that has been made can seem unstable, most of all where that element is among its competing phases.", "r²SCAN can give a metal moments that are too large, or that the real one lacks, and can choose the wrong order."], "structure": {"cell": {"a": 5.512, "c": 7.738}, "sites": [["V", "1a", 0, 0, 0], ["Fe", "1c", 0.5, 0.5, 0], ["Pd", "1b", 0, 0, 0.5], ["Pd", "1d", 0.5, 0.5, 0.5], ["Pd", "2e", 0, 0.5, 0.5], ["Pd", "2f", 0, 0.5, 0], ["Pd", "8r", 0.2495, 0.2495, 0.241]], "relaxed_in": "r²SCAN", "starting_structure": "a calculated one from the Alexandria database"}, "values": {"mean_charges_e": {"V": 1.31, "Fe": 0.88, "Pd": -0.16}, "charges_of_unlike_sites_e": {"Pd1": -0.03, "Pd2": -0.06, "Pd3": -0.05, "Pd4": -0.27, "Pd5": -0.19}, "mean_basin_volumes_Å3": {"V": 9.8, "Fe": 10.5, "Pd": 15.3}}, "ground_state": {"method": "r²SCAN", "program": "our DFT code", "energy_above_hull_meV_per_atom": 23, "magnetic_order": "antiferromagnetic"}, "run_times": {"this_property": ["Our DFT code, r²SCAN single point with Bader charges (32 atoms, 324 k-points, spin-polarised): 4.6 min on 16 vCPUs (Intel Xeon)."]}}